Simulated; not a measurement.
{"formula": "Be2PN3", "space_group": "Cmc2_1", "property": "Pockels effect", "method": {"name": "r²SCAN perturbation theory for χ⁽²⁾, the Raman tensors, the Born charges and the vibrations at Γ, in a clamped cell at 0 K and at low optical frequency", "program": "The DFT code for χ⁽²⁾, the Raman tensors and the refractive indices, 0.2.0 for the vibrations, the Born charges and the clamped permittivity, and 0.2.0 for the crystal's structure, with our own scripts for combining those by Veithen, Gonze and Ghosez's formula", "known_error": "In our tests on ten bulk crystals with gaps over 1.5 eV in r²SCAN, a main entry was typically 16% from the measured one and 0.6 to 1.3 times it, but three or four times off against films of AlN and GaN, and other entries were rougher."}, "notes": ["r is in Voigt's notation, with x, y and z along a, b and c. Symmetry gives the entries that aren't listed, and all change sign in the inverted crystal.", "Each largest value is over all polarisations of the light and directions of the field. The field's sense, which isn't given, is the one that makes r positive, and its parts' signs follow that.", "A field E changes the refractive index n by −n³rE/2.", "The remaining notes are on the crystal's structure and ground state.", "The gap in r²SCAN is typically 20 to 30% too narrow, by our tests."], "structure": {"cell": {"a": 8.428, "b": 4.873, "c": 4.564}, "sites": [["Be", "8b", 0.1714, 0.1613, 0], ["P", "4a", 0, 0.3236, 0.484], ["N", "4a", 0, 0.3509, 0.8554], ["N", "8b", 0.16, 0.1733, 0.3794]], "relaxed_in": "r²SCAN", "starting_structure": "a calculated one, made by putting other elements into a structure from the Materials Project or the Crystallography Open Database and relaxing it with the learned potential PET-OMat"}, "values": {"largest_r_pm_per_V": 0.75, "largest_n3r_pm_per_V": 7.13, "largest_n3r_over_the_permittivity_along_the_field_pm_per_V": 0.76, "of_the_largest_r": {"light_polarised": "along c", "field": "along c", "electrons_part_pm_per_V": -0.28, "ions_part_pm_per_V": 1.03, "clamped_permittivity_along_the_field": 9.43, "vibrations_that_give_most": [{"frequency_cm-1": 726, "part_pm_per_V": 0.96, "kinetic_energy": "47% on N and 46% on Be"}]}, "r_pm_per_V": {"r33": 0.75, "r13": 0.19, "r51": 0.18, "r42": 0.13, "r23": 0.13}, "electrons_parts_pm_per_V": {"r33": -0.28, "r13": 0.44, "r51": 0.43, "r42": 0.35, "r23": 0.37}, "ions_parts_pm_per_V": {"r33": 1.03, "r13": -0.26, "r51": -0.25, "r42": -0.22, "r23": -0.24}, "refractive_indices_for_light_polarised": {"along a": 2.08, "along b": 2.067, "along c": 2.118}}, "ground_state": {"method": "r²SCAN", "program": "dft", "energy_above_hull_meV_per_atom": 0, "magnetic_order": "none"}, "notes_on_the_results": {"notes": ["The electrons' response keeps r²SCAN's own gap, which is about 5.7 eV on its k-mesh, though a mesh can miss the band edges. The cell is clamped, as above its acoustic resonances, so the part that a piezoelectric strain adds is left out.", "The product n³r is largest for about the same light and field as r.", "The ratio of n³r to the clamped permittivity along the field is largest for about the same light and field as r.", "The structure was relaxed with older ones. The vibrations and the Born charges have the older ones too."]}, "run_times": {"this_property": ["r²SCAN DFPT Γ-point phonons, permittivity and Born charges with their ground state (12 atoms, 90 k-points, 6×6×6 k-mesh for the field's response in a reduced basis): 70 s on 16 vCPUs (AMD EPYC).", "r²SCAN DFPT Raman tensors and χ⁽²⁾ with their ground state (12 atoms, 4×4×4 k-mesh, further k-points of its own for the field's response): 55 s on 16 vCPUs (Intel Xeon).", "Together these used 33 vCPU-minutes."]}}